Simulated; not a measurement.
{"formula": "Ca3Al2TiSi3O13F2", "space_group": "P-1", "property": "spin–orbit splittings at the band edges", "method": {"name": "r²SCAN with spin–orbit coupling", "program": "dft", "known_error": "In our tests on 11 semiconductors with no atom heavier than tellurium, r²SCAN's split-off energies were typically 5% under the measured ones (in Carrier and Wei, arXiv:cond-mat/0403409), while its gaps are usually too narrow, and its spin splittings have had only one test against measurement (Sakano et al., arXiv:1205.3005)."}, "notes": ["The bands, and so the gap, were made self-consistent with spin–orbit coupling, with no atom moved.", "The crystal has an inversion, which with time reversal keeps every level twofold, so no band's spins are split.", "Coordinates of k are in the reciprocal axes of the conventional cell.", "The remaining notes are on the crystal's structure and ground state.", "In a wide-gap oxide of Ti, V, Nb, Ta, Mo or W, the gap in r²SCAN is typically 0 to 15% below the measured edge of absorption, by our tests."], "values": {"r²SCAN_gap_without_the_coupling_eV": 3.66, "r²SCAN_gap_with_the_coupling_eV": 3.66, "valence_top_at": "near k = (0.1, 0.1, 0.17)", "conduction_bottom_at": "Γ", "valence_spin_splitting_meV": 0, "valence_spin_splitting_coefficient_α_eV_Å": 0, "conduction_spin_splitting_meV": 0, "conduction_spin_splitting_coefficient_α_eV_Å": 0}, "structure": {"cell": {"a": 5.369, "b": 6.97, "c": 14.681, "alpha": 83.85, "beta": 87.11, "gamma": 75.56}, "sites": [["Ca", "2i", 0.1133, 0.4738, 0.7746], ["Ca", "2i", 0.2191, 0.1965, 0.5541], ["Ca", "2i", 0.4421, 0.142, 0.1128], ["Al", "2i", 0.3334, 0.1678, 0.335], ["Al", "2i", 0.3336, 0.6683, 0.3356], ["Ti", "1a", 0, 0, 0], ["Ti", "1c", 0, 0.5, 0], ["Si", "2i", 0.0882, 0.9767, 0.767], ["Si", "2i", 0.2476, 0.6871, 0.5611], ["Si", "2i", 0.4221, 0.6451, 0.1107], ["O", "2i", 0.004, 0.1853, 0.6998], ["O", "2i", 0.0421, 0.184, 0.4136], ["O", "2i", 0.0997, 0.2264, 0.0222], ["O", "2i", 0.1192, 0.0326, 0.8707], ["O", "2i", 0.1235, 0.1568, 0.2357], ["O", "2i", 0.2111, 0.5126, 0.1082], ["O", "2i", 0.2173, 0.6362, 0.4568], ["O", "2i", 0.2975, 0.4983, 0.914], ["O", "2i", 0.3285, 0.4791, 0.629], ["O", "2i", 0.3534, 0.8454, 0.039], ["O", "2i", 0.377, 0.8465, 0.7429], ["O", "2i", 0.4529, 0.7002, 0.2139], ["O", "2i", 0.4582, 0.8213, 0.5647], ["F", "2i", 0.2458, 0.4405, 0.3121], ["F", "2i", 0.4215, 0.8958, 0.3587]], "relaxed_in": "r²SCAN", "starting_structure": "a calculated one from the Materials Project"}, "ground_state": {"method": "r²SCAN", "program": "dft", "energy_above_hull_meV_per_atom": 4, "magnetic_order": "none"}, "notes_on_the_results": {"notes": ["Without the coupling, neither edge is a threefold level that lies clear of the other bands, so no split-off energy is given."]}, "run_times": {"this_property": ["r²SCAN+SOC single point with band energies (48 atoms, 24 k-points, with a search for the band edges over many further k-points): 36 s on 16 vCPUs (AMD EPYC)."]}}